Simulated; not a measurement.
{"formula": "Tl2HgNpBr6", "space_group": "R3", "property": "relaxed structure and formation energy", "method": {"name": "r²SCAN+U (U = 1 eV on Np)", "program": "dft", "known_error": "On 18 oxides and halides of Np and Pu in our tests, each left out of the fit of its elements' energies, it missed measured formation enthalpies by 0.04 eV per atom on average, but, partly against estimated enthalpies, it put some halides 0.05 to 0.27 too low."}, "notes": ["A learned potential took the relaxation's first steps, and DFT finished it. No distortion of lower symmetry was looked for, except any that an order of spins or orbitals brings, so the crystal may be unstable against one.", "The values with spin–orbit coupling rest on a further run, with no atom moved and the spins started along c. All the others leave it out.", "The hull is built from a list of measured and predicted phases of these elements, in the same method. Most of those were relaxed by a learned potential and then loosely by DFT, which in a few left the potential's cell as it was.", "The energies of the metals with a U, and of O₂, F₂ and Cl₂, each have a shift that is fitted to measured formation enthalpies.", "In our tests on halides, partly against estimated enthalpies, the method favoured trivalent Np too much, by up to 0.25 eV per atom, which bears on the energy above the hull.", "A label such as Tl1 counts that element's sites, in the structure's order.", "Our list of phases has no other structure of this formula, so none was compared.", "The moments on neptunium are the spins alone, without the orbital moment, which opposes the spin and is usually as large or larger. The real moments on neptunium, and their order, may be quite different, or they may vanish.", "Neptunium has no stable isotope, so this crystal is radioactive.", "The formation energy isn't corrected for spin–orbit coupling.", "In our tests on NpO₂ and PuO₂, the gap in r²SCAN+U was 0.9 to 1.4 eV too narrow (against the measured gaps in McCleskey et al., J. Appl. Phys. 113, 013515, 2013).", "r²SCAN+U can choose the wrong magnetic order, or give one to a crystal that really has none."], "caution": "Some of these results are doubtful; see the notes after them.", "structure": {"cell": {"a": 7.972, "c": 23.246}, "sites": [["Tl", "3a", 0, 0, 0], ["Tl", "3a", 0, 0, 0.4694], ["Hg", "3a", 0, 0, 0.1515], ["Np", "3a", 0, 0, 0.6482], ["Br", "9b", 0.0542, 0.7498, 0.5775], ["Br", "9b", 0.0738, 0.3606, 0.3829]], "relaxed_in": "r²SCAN+U (U = 1 eV on Np)", "before_relaxation": {"source": "a calculated one from the Alexandria database", "space_group": "R3", "cell": {"a": 8.219, "c": 22.517}, "sites": [["Tl", "3a", 0, 0, 0], ["Tl", "3a", 0, 0, 0.4733], ["Hg", "3a", 0, 0, 0.1672], ["Np", "3a", 0, 0, 0.661], ["Br", "9b", 0.0333, 0.7465, 0.5871], ["Br", "9b", 0.0618, 0.3807, 0.3974]]}}, "values": {"formation_energy_eV_per_atom": -1.191, "energy_above_hull_meV_per_atom": 125, "band_gap_eV": 1.57, "gap_is_direct": false, "least_direct_gap_eV": 1.62, "density_g_per_cm3": 5.16, "volume_Å3_per_atom": 42.65, "magnetic_order": "ferromagnetic", "kind_of_order_is_decided_in_this_method": false, "net_moment_μB_per_formula_unit": 3.0, "band_gap_with_spin_orbit_eV": 1.53, "dimensions_of_bonding": 3, "is_polar": true, "nearest_neighbours_Å": {"Np–Br": 2.77, "Tl–Br": 3.31, "Tl–Hg": 3.52}, "neighbours": {"Tl1": "6 Br (3 at 3.34 and 3 at 3.35 Å) and 1 Hg at 3.52 Å", "Tl2": "6 Br (3 at 3.31 and 3 at 3.37 Å)", "Hg": "1 Tl at 3.52 Å", "Np": "6 Br (3 at 2.77 and 3 at 2.78 Å) [NpBr₆ octahedron]", "Br1": "1 Np at 2.78 Å and 2 Tl at 3.34 and 3.37 Å", "Br2": "1 Np at 2.77 Å and 2 Tl at 3.31 and 3.35 Å"}, "lowest_mixture_of_other_formulas": [{"formula": "Tl2NpBr5", "space_group": "Pnma", "share_of_atoms": 0.8, "formation_energy_eV_per_atom": -1.516, "structure_is_by_analogy": true}, {"formula": "HgBr", "space_group": "I4/mmm", "share_of_atoms": 0.2, "formation_energy_eV_per_atom": -0.517, "structure_is_from": "the Materials Project"}], "energy_above_that_mixture_meV_per_atom": 125}, "notes_on_the_results": {"notes": ["The crystal's relaxation moved far from the starting structure.", "Through its 6 Br, Tl1 shares edges with 3 Np, and corners with 6 Tl (Tl–Br–Tl 114 to 151°). Through its 6 Br, Tl2 shares a face with 1 Np, and corners with 6 Tl (Tl–Br–Tl 114 to 151°) and 3 Np. Through its 6 Br, Np shares a face with 1 Tl, edges with 3 Tl, and corners with 3 Tl. That count leaves out Hg.", "The formation energy is relative to hcp Tl, solid Hg, Np's fitted energy and solid Br₂.", "The magnetic order is undecided, since the lowest states are too close to rank with confidence. The spins lie 8.0 Å or more apart and hardly couple, so they would be paramagnetic at all but the lowest temperatures.", "The gap depends on the order: in r²SCAN+U and on the same k-points, another state, with opposed spins and no net moment, has a gap that is 0.05 eV wider.", "Occupations of the f shells' natural orbitals, out of 1 for each spin, with U = 1 eV on Np: Np, majority 1.00 × 3, 0.17 × 2, 0.16, 0.00 and minority 0.09 × 3, 0.03 × 3, 0.00. These 5f orbitals are found without spin–orbit coupling, which would mix them, so the real states are combinations of them.", "The electrons with a U may settle in several states, and this is the lowest that a search found in this cell.", "The band gap is indirect, from Γ to the zone-boundary point k = (0, 0.5, 1). Both edges of the gap belong to the majority spin. The least direct gap within one spin lies at Γ. Here k is in the reciprocal axes of the conventional cell."]}, "run_times": {"relaxation_and_ground_state": ["The learned potential PET-OMat, first guess at the structure, which DFT may not use (10 atoms): 7 s on 4 vCPUs (AMD EPYC).", "r²SCAN+U single point, 8 runs: from 22 s (10 atoms, 16 k-points, spin-polarised, light settings) to 2.1 min (10 atoms, 25 k-points, spin-polarised) on 4 vCPUs (Intel Xeon), summing to 6.5 min.", "r²SCAN+U single point, 2 runs (20 atoms, spin-polarised, light settings): 27 s (8 k-points) and 37 s (16 k-points) on 16 vCPUs (Intel Xeon).", "r²SCAN+U search for the lowest filling of the orbitals, 2 runs (10 atoms, spin-polarised, light settings): 24 s (2×2×2 k-mesh) and 61 s (9 k-points) on 4 vCPUs (Intel Xeon).", "r²SCAN+U relaxation, 4 runs (spin-polarised): from 75 s (10 atoms, 100 k-points, 2 steps) to 4.0 min (20 atoms, 64 k-points, 2 steps) on 16 vCPUs (Intel Xeon), summing to 8.9 min.", "r²SCAN+U single point with band energies, 2 runs (10 atoms, 128 k-points, spin-polarised): 30 s (bands at 35 k-points) and 47 s (bands at 52 k-points) on 16 vCPUs.", "r²SCAN+U single point with band energies (10 atoms, 16 k-points, bands at 14 k-points, spin-polarised): 79 s on 4 vCPUs (Intel Xeon).", "r²SCAN+U+SOC single point with band energies (10 atoms, 16 k-points, bands at 14 k-points): 63 s on 16 vCPUs (Intel Xeon).", "Together these used 3.9 vCPU-hours."]}}